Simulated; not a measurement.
{"property": "how strain changes a hop's barrier", "host": "monoclinic HfO2", "formula": "HfO2", "defect": "an interstitial Mg", "symbol": "Mg_i", "method": "Plane-wave PAW DFT, in a supercell of 144 sites with one k-point away from Γ, Gaussian smearing of 0.01 eV and no symmetry, at 0 K and without vibrations, dispersion or spin–orbit coupling. The starts are the lowest form and the highest saddle of the lowest path for long-range travel that a search with elastic bands had found in r²SCAN, without strain and with an older build. r²SCAN relaxed the atoms to 0.005 eV/Å without strain, and to 0.01 at each strain of the series. The saddle, to twice those forces, came from a minimum-mode search that tested its curvature and order once but not its ends, and was mostly followed by relaxations across that mode and our own Newton steps along it. HSE06 and PBEsol each moved the atoms again, without strain. Each method has its own lattice and elastic constants, and its cutoff's middle is 570 eV in r²SCAN, 510 eV in HSE06 and 510 eV in PBEsol. Each relaxed cell was searched for lower electronic states. A strained one starts from the unstrained structure and magnetic order, so another form may come lower under strain. Dipoles come from the stress less the perfect supercell's, averaged over the defect's own symmetry. Charged formation energies have Kumagai and Oba's correction, with r²SCAN's static permittivity and its slope in the strain. Their dipoles take the band edge's own slope, in place of the program's estimated offset. A barrier is a plain difference of energies.", "known_error": "This kind missed its check against measurements. The main methods missed five measured migration volumes, all small, by 93% of their mean size on average. Only one was in a host with a gap, germanium, where r²SCAN has the right sign but over twice the size. No saddle's anisotropy was checked. A migration volume can depend on the supercell's size, mostly in oxides and Ge. In r²SCAN a larger supercell changed 13 of 77 migration volumes by over 10% and 0.5 Å³, with a median of 19% among those. Ten of them were among the 32 in oxides, and two among the five in Ge.", "definitions": "Strain and stress are positive in tension. The conventional cell's a lies along x and its b in the plane of x and y, and tensors are listed as xx, yy, zz, yz, xz and xy. The elastic dipole is minus the formation energy's slope in the strain, with the atoms' chemical potentials fixed. The relaxation volume is that energy's slope in the pressure, where 1 Å³ is 6.24 meV/GPa. It's the crystal's change of volume at a fixed number of sites. An atom's listed neighbours are only its nearest, and may leave out bonds that are over about a tenth longer. A charged defect's values depend on where its electrons go, and have the Fermi level tied to the valence band's top unless they name the conduction band. Where a strain splits either edge, dipoles and slopes take its mean. The barrier is the saddle's energy over the lowest form's, which needn't lie beside it, and leaves out the defect's formation. The migration dipole is the saddle's less the mean over the lowest form's orientations, and a positive migration volume means that pressure raises the barrier. Under biaxial strain the crystal is a film on the named plane with a free face, and under uniaxial stress a bar along the named direction with free sides, both by linear elasticity.", "notes": ["Another path's top lay within 0.15 eV of this saddle, and could come lower under strain.", "This charge needn't be the stable one at a given Fermi level.", "Without strain, one such path runs only within one plane, or any equivalent one, and the search found none as low that spreads further."], "host_crystal": {"space_group": "P2_1/c", "a_b_c_Å": {"r²SCAN": [5.113, 5.182, 5.295], "HSE06": [5.127, 5.174, 5.302], "PBEsol": [5.096, 5.177, 5.271]}, "β_in_r²SCAN_degrees": 99.5, "volume_per_atom_Å3": {"r²SCAN": 11.53, "HSE06": 11.56, "PBEsol": 11.43}, "bulk_modulus_GPa": {"r²SCAN": 195, "HSE06": 209, "PBEsol": 185}, "elastic_constants_in_r²SCAN_GPa": {"C11": 346, "C12": 180, "C13": 97, "C15": 48, "C22": 431, "C23": 173, "C25": -9, "C33": 280, "C35": 8, "C44": 96, "C46": -11, "C55": 100, "C66": 142}, "band_gap_eV": {"r²SCAN": 4.59, "HSE06": 5.72, "PBEsol": 3.97}, "gap_under_pressure_meV_per_GPa": {"r²SCAN": 5.4, "HSE06": 0.4, "PBEsol": 9.3}}, "lowest_form": {"charge": 2, "net_spin_μB": 0, "structure_in_r²SCAN": {"point_group_within_0.1_Å": "1", "in_words": "One Mg lies between the sites, with 5 O at 1.90 to 2.09 Å, 1 Hf at 2.52 Å and 1 Hf at 2.70 Å. The host's other largest moves are Hf by 0.35 Å.", "nearest_atoms_Å": ["Mg 0.00 0.00 0.00", "O -0.87 -1.52 0.72", "O -0.29 1.00 1.62", "O -0.36 -0.63 -1.86", "O 0.19 1.79 -0.90", "O 1.85 -0.95 -0.25", "Hf 1.58 0.49 -1.90", "Hf -2.22 -0.04 1.54"]}, "Bader_charges_and_volumes_in_r²SCAN": "Mg +1.72 e and 4.3 Å³; the perfect host's Hf +2.73 e and 9.8 Å³; the perfect host's O -1.36 e and 12.4 Å³", "elastic_dipole_eV": {"r²SCAN": [3.5, 12.6, 9.4, -0.8, -5.3, 6.7], "HSE06": [4.0, 12.6, 10.8, -1.0, -5.5, 6.6], "PBEsol": [2.7, 12.3, 8.5, -0.6, -4.7, 6.4]}, "relaxation_volume_Å3": {"r²SCAN": 6.9, "HSE06": 7.1, "PBEsol": 6.6}, "relaxation_volume_with_the_Fermi_level_at_the_conduction_band_Å3": {"r²SCAN": 8.6, "HSE06": 7.2, "PBEsol": 9.6}}, "saddle": {"charge": 2, "net_spin_μB": 0, "structure_in_r²SCAN": {"point_group_within_0.1_Å": "1", "in_words": "One Mg lies between the sites, with 3 O at 1.84 to 1.92 Å, 1 O at 2.25 Å and 1 Hf at 2.65 Å. One Hf lies between the sites, with 6 O at 1.96 to 2.23 Å and 1 Mg at 2.77 Å. A site of Hf, which in the perfect crystal has 7 neighbours at a mean 2.15 Å, is empty, with 7 O at 2.06 to 2.44 Å from its middle.", "nearest_atoms_Å": ["Hf -0.60 0.79 1.06", "Mg 0.31 -1.15 -0.71", "O -1.10 -1.11 0.47", "O -0.45 -0.49 -2.33", "O 2.06 -0.91 -1.44", "O -1.48 1.42 -0.57", "O 0.95 2.00 1.15", "O -1.77 2.21 1.95", "O 1.17 -0.55 1.28", "O -1.28 -0.18 2.83", "O 1.49 2.00 -1.58", "Hf 0.82 -1.85 -3.21"]}, "Bader_charges_and_volumes_in_r²SCAN": "Mg +1.73 e and 4.8 Å³; Hf +2.58 e and 10.0 Å³", "elastic_dipole_eV": {"r²SCAN": [18.4, 25.4, 25.6, 4.8, -2.1, -1.2], "HSE06": [18.9, 26.1, 27.6, 5.5, -2.6, -1.9], "PBEsol": [17.2, 24.7, 23.8, 4.4, -1.8, -0.6]}, "relaxation_volume_Å3": {"r²SCAN": 19.0, "HSE06": 18.7, "PBEsol": 18.7}, "relaxation_volume_with_the_Fermi_level_at_the_conduction_band_Å3": {"r²SCAN": 20.7, "HSE06": 18.9, "PBEsol": 21.7}}, "hop": {"largest_moves_between_its_ends": "Mg by (1.7, 2.4, 0.4) Å and Hf by (-1.0, 0.2, 1.5) Å", "barrier_eV": {"r²SCAN": 2.74, "HSE06": 2.69, "PBEsol": 2.61}, "migration_dipole_eV": {"r²SCAN": [14.9, 12.8, 16.2, 4.8, 3.2, -1.2], "HSE06": [15.0, 13.5, 16.9, 5.5, 2.9, -1.9], "PBEsol": [14.5, 12.3, 15.3, 4.4, 2.9, -0.6]}, "migration_volume_Å3": {"r²SCAN": 12.1, "HSE06": 11.7, "PBEsol": 12.1}, "slopes_of_the_barrier": {"meV_per_%_of_biaxial_strain": {"(0 0 1)": {"r²SCAN": -113, "HSE06": -119, "PBEsol": -118}}, "meV_per_%_of_strain_under_uniaxial_stress": {"[1 0 0]": {"r²SCAN": -68, "HSE06": -62, "PBEsol": -68}}}, "classical_rates_with_an_assumed_prefactor_of_1e13_per_s": {"at_400_°C": {"log10_of_hops_per_s": {"r²SCAN": -7.5, "HSE06": -7.1, "PBEsol": -6.6}, "factor_at_1_GPa_of_pressure": {"r²SCAN": 0.27, "HSE06": 0.29, "PBEsol": 0.27}, "range_of_the_methods_in_decades": 1.0}, "at_1000_°C": {"log10_of_hops_per_s": {"r²SCAN": 2.1, "HSE06": 2.3, "PBEsol": 2.7}, "factor_at_1_GPa_of_pressure": {"r²SCAN": 0.5, "HSE06": 0.52, "PBEsol": 0.5}, "range_of_the_methods_in_decades": 0.5}}}, "agreement_of_the_methods": "Each of the defect's volumes and slopes has 3 methods. Of the 7 that aren't close to zero, they agree on every sign, and their range is a median 7% of the largest size.", "series_in_r²SCAN": {"hydrostatic_pressure": {"volume_change_%": [-1.5, 0.0, 1.5], "pressure_GPa": [2.81, 0.0, -3.03], "lowest_form": {"mean_distance_from_Mg_to_its_5_nearest_O_Å": [1.977, 1.984, 1.991]}, "saddle": {"mean_distance_from_Mg_to_its_3_nearest_O_Å": [1.886, 1.888, 1.892]}, "barrier_eV": [2.957, 2.743, 2.518]}, "biaxial_strain_on_(0 0 1)": {"strain_%": [-2.0, -1.0, 0.0, 1.0, 2.0], "stress_GPa": [-8.93, -4.41, 0.0, 4.25, 8.31], "volume_change_per_unit_strain": 1.05, "lowest_form": {"mean_distance_from_Mg_to_its_5_nearest_O_Å": [1.977, 1.98, 1.984, 1.989, 1.994]}, "saddle": {"mean_distance_from_Mg_to_its_3_nearest_O_Å": [1.861, 1.875, 1.888, 1.905, 1.927]}, "barrier_eV": [2.942, 2.851, 2.743, 2.627, 2.511]}, "uniaxial_stress_along_[1 0 0]": {"strain_%": [-1.0, 0.0, 1.0], "stress_GPa": [-2.36, 0.0, 2.48], "volume_change_per_unit_strain": 0.52, "lowest_form": {"mean_distance_from_Mg_to_its_5_nearest_O_Å": [1.983, 1.984, 1.985]}, "saddle": {"mean_distance_from_Mg_to_its_3_nearest_O_Å": [1.884, 1.888, 1.893]}, "barrier_eV": [2.811, 2.743, 2.675]}}, "run_times": ["r²SCAN relaxation and search for lower states of the perfect supercell, in the DFT code (144 atoms): 178 s on 16 vCPUs (AMD EPYC).", "r²SCAN relaxation and search for lower states, in the DFT code (145 atoms): 128 s on 16 vCPUs (AMD EPYC).", "r²SCAN relaxations and searches for lower states under strain of the perfect supercell, in the DFT code, 3 runs (144 atoms): 237 to 475 s each on 16 vCPUs (AMD EPYC).", "r²SCAN relaxations and searches for lower states under strain, in the DFT code (145 atoms): 1,050 s on 16 vCPUs (AMD EPYC).", "r²SCAN saddle search and search for lower states, in the DFT code (145 atoms): 403 s on 16 vCPUs (AMD EPYC).", "r²SCAN saddle searches and searches for lower states under strain, in the DFT code (145 atoms): 1,180 s on 16 vCPUs (AMD EPYC).", "HSE06 relaxation and search for lower states of the perfect supercell, in the DFT code (144 atoms): 42 s on one H200.", "HSE06 relaxation and search for lower states, in the DFT code (145 atoms): 38 s on one H200.", "HSE06 saddle search and search for lower states, in the DFT code (145 atoms): 54 s on one H200.", "PBEsol relaxation and search for lower states of the perfect supercell, in the DFT code (144 atoms): 105 s on 8 vCPUs (AMD EPYC).", "PBEsol relaxation and search for lower states, in the DFT code (145 atoms): 127 s on 8 vCPUs (AMD EPYC).", "PBEsol saddle search and search for lower states, in the DFT code (145 atoms): 215 s on 8 vCPUs (AMD EPYC)."]}